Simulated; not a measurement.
{"formula": "BaRu2Xe5F22", "space_group": "Fmmm", "property": "infrared spectrum", "method": {"name": "r²SCAN, from the harmonic vibrations at Γ and the Born charges, with those charges from Berry phases, and with the electronic permittivity in HSE06", "program": "dft", "known_error": "In our tests of r²SCAN on 200 measured infrared and Raman lines of 41 crystals, half of the frequencies were within 1.6% and nine in ten within 7%, soft ones worst, but no intensity was compared with a measurement; none of those tests was on a magnet."}, "notes": ["In our tests HSE06's electronic permittivity was 5% below the measured one in MnO, and 7 to 25% below PBEsol+U's in four oxides.", "By symmetry, the optical modes are 10Ag + 8B1g + 7B2g + 8B3g, seen in Raman spectra alone; 15B1u + 15B2u + 15B3u, seen in infrared spectra alone; and 9Au, seen in neither.", "Only a few kinds of bond are examined in naming a mode's motion, so it may also stretch others.", "The lines are at their harmonic, transverse frequencies. Stability away from Γ wasn't calculated. Intensities are areas, averaged over directions and for a mole of the formula as it's written. A relative one has the largest as 100, and is null where symmetry forbids the line. Brackets give the direction of the field that is absorbed. Only the main shares of the kinetic energy are given.", "The values leave out spin–orbit coupling.", "The remaining notes are on the crystal's structure and ground state.", "The magnetic orders were compared without spin–orbit coupling, which is strong on Ru, and can change which is lowest.", "r²SCAN can choose the wrong magnetic order, or give one to a crystal that really has none."], "caution": "Some of these results are doubtful; see the notes after them.", "values": {"infrared_active_lines": 45, "strongest_line_cm-1": 656, "its_intensity_km_per_mol": 997, "total_intensity_km_per_mol": 6965, "highest_polar_longitudinal_frequency_cm-1": 691, "lines": [{"frequency_cm-1": 15, "symmetry": "B3g", "relative_intensity": null, "raman_active": true, "kinetic_energy": "F 100%", "motion": "turns RuF₆ groups"}, {"frequency_cm-1": 20, "symmetry": "B1u (∥ c)", "relative_intensity": 0, "raman_active": false, "kinetic_energy": "Xe 69%, F 26%", "motion": "shifts XeF₂ groups"}, {"frequency_cm-1": 23, "symmetry": "B2u (∥ b)", "relative_intensity": 0, "raman_active": false, "kinetic_energy": "Xe 72%, F 25%", "motion": "shifts XeF₂ groups"}, {"frequency_cm-1": 25, "symmetry": "B1g", "relative_intensity": null, "raman_active": true, "kinetic_energy": "F 100%", "motion": "turns RuF₆ groups"}, {"frequency_cm-1": 32, "symmetry": "B3u (∥ a)", "relative_intensity": 0, "raman_active": false, "kinetic_energy": "F 44%, Ru 30%, Xe 26%", "motion": "shifts RuF₆ groups"}, {"frequency_cm-1": 33, "symmetry": "Au", "relative_intensity": null, "raman_active": false, "kinetic_energy": "F 38%, Xe 36%, Ru 26%"}, {"frequency_cm-1": 35, "symmetry": "B2u (∥ b)", "relative_intensity": 2, "raman_active": false, "kinetic_energy": "Xe 53%, Ba 33%", "motion": "shifts XeF₂ groups"}, {"frequency_cm-1": 36, "symmetry": "B1u (∥ c)", "relative_intensity": 0, "raman_active": false, "kinetic_energy": "Xe 54%, F 30%", "motion": "shifts XeF₂ groups"}, {"frequency_cm-1": 38, "symmetry": "B3u (∥ a)", "relative_intensity": 0, "raman_active": false, "kinetic_energy": "Xe 72%, F 19%", "motion": "shifts XeF₂ groups"}, {"frequency_cm-1": 38, "symmetry": "B1u (∥ c)", "relative_intensity": 1, "raman_active": false, "kinetic_energy": "Xe 40%, F 34%, Ru 22%"}, {"frequency_cm-1": 40, "symmetry": "B3g", "relative_intensity": null, "raman_active": true, "kinetic_energy": "F 100%", "motion": "turns XeF₂ groups"}, {"frequency_cm-1": 47, "symmetry": "Au", "relative_intensity": null, "raman_active": false, "kinetic_energy": "Xe 74%, F 22%", "motion": "shifts XeF₂ groups"}, {"frequency_cm-1": 50, "symmetry": "B3u (∥ a)", "relative_intensity": 2, "raman_active": false, "kinetic_energy": "Xe 58%, F 20%, Ba 16%", "motion": "shifts XeF₂ groups"}, {"frequency_cm-1": 52, "symmetry": "B1g", "relative_intensity": null, "raman_active": true, "kinetic_energy": "F 100%", "motion": "turns XeF₂ groups"}, {"frequency_cm-1": 54, "symmetry": "B2u (∥ b)", "relative_intensity": 1, "raman_active": false, "kinetic_energy": "Xe 62%, F 25%", "motion": "shifts XeF₂ groups"}, {"frequency_cm-1": 60, "symmetry": "B2g", "relative_intensity": null, "raman_active": true, "kinetic_energy": "F 100%", "motion": "turns XeF₂ groups"}, {"frequency_cm-1": 61, "symmetry": "B2u (∥ b)", "relative_intensity": 0, "raman_active": false, "kinetic_energy": "Xe 67%, F 22%", "motion": "shifts XeF₂ groups"}, {"frequency_cm-1": 67, "symmetry": "B1u (∥ c)", "relative_intensity": 0, "raman_active": false, "kinetic_energy": "Xe 62%, F 25%", "motion": "shifts XeF₂ groups"}, {"frequency_cm-1": 67, "symmetry": "B1u (∥ c)", "relative_intensity": 2, "raman_active": false, "kinetic_energy": "Ba 45%, Xe 43%"}, {"frequency_cm-1": 68, "symmetry": "B3g", "relative_intensity": null, "raman_active": true, "kinetic_energy": "F 100%", "motion": "turns RuF₆ groups"}, {"frequency_cm-1": 69, "symmetry": "B3u (∥ a)", "relative_intensity": 0, "raman_active": false, "kinetic_energy": "Xe 76%, F 20%", "motion": "shifts XeF₂ groups"}, {"frequency_cm-1": 75, "symmetry": "B2u (∥ b)", "relative_intensity": 3, "raman_active": false, "kinetic_energy": "Xe 57%, F 27%", "motion": "shifts XeF₂ groups"}, {"frequency_cm-1": 77, "symmetry": "Au", "relative_intensity": null, "raman_active": false, "kinetic_energy": "Xe 55%, F 28%, Ru 17%", "motion": "shifts XeF₂ groups"}, {"frequency_cm-1": 79, "symmetry": "B1g", "relative_intensity": null, "raman_active": true, "kinetic_energy": "F 100%", "motion": "turns RuF₆ groups"}, {"frequency_cm-1": 80, "symmetry": "B3u (∥ a)", "relative_intensity": 0, "raman_active": false, "kinetic_energy": "F 36%, Ru 31%, Xe 29%", "motion": "shifts RuF₆ groups"}, {"frequency_cm-1": 85, "symmetry": "Ag", "relative_intensity": null, "raman_active": true, "kinetic_energy": "F 100%", "motion": "turns RuF₆ groups"}, {"frequency_cm-1": 85, "symmetry": "B1g", "relative_intensity": null, "raman_active": true, "kinetic_energy": "F 100%", "motion": "turns XeF₂ groups"}, {"frequency_cm-1": 87, "symmetry": "B2g", "relative_intensity": null, "raman_active": true, "kinetic_energy": "F 100%", "motion": "turns RuF₆ groups"}, {"frequency_cm-1": 89, "symmetry": "B2u (∥ b)", "relative_intensity": 7, "raman_active": false, "kinetic_energy": "Ba 46%, Xe 41%"}, {"frequency_cm-1": 102, "symmetry": "B1u (∥ c)", "relative_intensity": 12, "raman_active": false, "kinetic_energy": "Ba 36%, F 30%, Ru 22%"}, {"frequency_cm-1": 108, "symmetry": "B3u (∥ a)", "relative_intensity": 9, "raman_active": false, "kinetic_energy": "Ba 63%, Xe 16%"}, {"frequency_cm-1": 114, "symmetry": "Ag", "relative_intensity": null, "raman_active": true, "kinetic_energy": "F 100%", "motion": "turns XeF₂ groups"}, {"frequency_cm-1": 121, "symmetry": "B3g", "relative_intensity": null, "raman_active": true, "kinetic_energy": "F 100%", "motion": "turns XeF₂ groups"}, {"frequency_cm-1": 128, "symmetry": "B3g", "relative_intensity": null, "raman_active": true, "kinetic_energy": "F 100%", "motion": "turns XeF₂ groups"}, {"frequency_cm-1": 130, "symmetry": "Ag", "relative_intensity": null, "raman_active": true, "kinetic_energy": "F 100%", "motion": "turns XeF₂ groups"}, {"frequency_cm-1": 133, "symmetry": "B2g", "relative_intensity": null, "raman_active": true, "kinetic_energy": "F 100%", "motion": "turns XeF₂ groups"}, {"frequency_cm-1": 137, "symmetry": "B1g", "relative_intensity": null, "raman_active": true, "kinetic_energy": "F 100%", "motion": "turns XeF₂ groups"}, {"frequency_cm-1": 194, "symmetry": "Au", "relative_intensity": null, "raman_active": false, "kinetic_energy": "F 93%", "motion": "bends RuF₆ groups"}, {"frequency_cm-1": 197, "symmetry": "B2u (∥ b)", "relative_intensity": 4, "raman_active": false, "kinetic_energy": "F 97%", "motion": "bends RuF₆ groups"}, {"frequency_cm-1": 198, "symmetry": "Au", "relative_intensity": null, "raman_active": false, "kinetic_energy": "F 85%, Xe 15%", "motion": "bends XeF₂ groups"}, {"frequency_cm-1": 200, "symmetry": "B3u (∥ a)", "relative_intensity": 2, "raman_active": false, "kinetic_energy": "F 94%", "motion": "bends RuF₆ groups"}, {"frequency_cm-1": 200, "symmetry": "B1u (∥ c)", "relative_intensity": 0, "raman_active": false, "kinetic_energy": "F 92%", "motion": "bends RuF₆ groups"}, {"frequency_cm-1": 203, "symmetry": "B3u (∥ a)", "relative_intensity": 14, "raman_active": false, "kinetic_energy": "F 82%, Xe 17%", "motion": "bends XeF₂ groups"}, {"frequency_cm-1": 205, "symmetry": "B1u (∥ c)", "relative_intensity": 8, "raman_active": false, "kinetic_energy": "F 81%, Xe 18%", "motion": "bends XeF₂ groups"}, {"frequency_cm-1": 206, "symmetry": "B2u (∥ b)", "relative_intensity": 0, "raman_active": false, "kinetic_energy": "F 95%", "motion": "bends RuF₆ groups"}, {"frequency_cm-1": 210, "symmetry": "Au", "relative_intensity": null, "raman_active": false, "kinetic_energy": "F 95%", "motion": "bends RuF₆ groups"}, {"frequency_cm-1": 216, "symmetry": "B3u (∥ a)", "relative_intensity": 5, "raman_active": false, "kinetic_energy": "F 82%, Xe 18%", "motion": "bends XeF₂ groups"}, {"frequency_cm-1": 223, "symmetry": "B1u (∥ c)", "relative_intensity": 11, "raman_active": false, "kinetic_energy": "F 86%", "motion": "bends XeF₂ groups"}, {"frequency_cm-1": 225, "symmetry": "B2u (∥ b)", "relative_intensity": 6, "raman_active": false, "kinetic_energy": "F 87%", "motion": "bends XeF₂ groups"}, {"frequency_cm-1": 225, "symmetry": "B1u (∥ c)", "relative_intensity": 0, "raman_active": false, "kinetic_energy": "F 85%", "motion": "bends XeF₂ groups"}, {"frequency_cm-1": 231, "symmetry": "B2u (∥ b)", "relative_intensity": 3, "raman_active": false, "kinetic_energy": "F 88%", "motion": "bends XeF₂ groups"}, {"frequency_cm-1": 232, "symmetry": "B3u (∥ a)", "relative_intensity": 1, "raman_active": false, "kinetic_energy": "F 85%", "motion": "bends XeF₂ groups"}, {"frequency_cm-1": 240, "symmetry": "Au", "relative_intensity": null, "raman_active": false, "kinetic_energy": "F 91%", "motion": "bends XeF₂ groups"}, {"frequency_cm-1": 249, "symmetry": "B2g", "relative_intensity": null, "raman_active": true, "kinetic_energy": "F 100%", "motion": "bends RuF₆ groups"}, {"frequency_cm-1": 253, "symmetry": "Ag", "relative_intensity": null, "raman_active": true, "kinetic_energy": "F 100%", "motion": "bends RuF₆ groups"}, {"frequency_cm-1": 258, "symmetry": "B1g", "relative_intensity": null, "raman_active": true, "kinetic_energy": "F 100%", "motion": "bends RuF₆ groups"}, {"frequency_cm-1": 259, "symmetry": "B2g", "relative_intensity": null, "raman_active": true, "kinetic_energy": "F 100%", "motion": "bends RuF₆ groups"}, {"frequency_cm-1": 262, "symmetry": "B3g", "relative_intensity": null, "raman_active": true, "kinetic_energy": "F 100%", "motion": "bends RuF₆ groups"}, {"frequency_cm-1": 262, "symmetry": "Ag", "relative_intensity": null, "raman_active": true, "kinetic_energy": "F 100%", "motion": "bends RuF₆ groups"}, {"frequency_cm-1": 276, "symmetry": "B3u (∥ a)", "relative_intensity": 0, "raman_active": false, "kinetic_energy": "F 78%, Ru 21%", "motion": "bends RuF₆ groups"}, {"frequency_cm-1": 280, "symmetry": "B1u (∥ c)", "relative_intensity": 2, "raman_active": false, "kinetic_energy": "F 80%, Ru 19%", "motion": "bends RuF₆ groups"}, {"frequency_cm-1": 280, "symmetry": "B2u (∥ b)", "relative_intensity": 6, "raman_active": false, "kinetic_energy": "F 78%, Ru 22%", "motion": "bends RuF₆ groups"}, {"frequency_cm-1": 281, "symmetry": "Au", "relative_intensity": null, "raman_active": false, "kinetic_energy": "F 78%, Ru 21%", "motion": "bends RuF₆ groups"}, {"frequency_cm-1": 289, "symmetry": "B3u (∥ a)", "relative_intensity": 2, "raman_active": false, "kinetic_energy": "F 77%, Ru 23%", "motion": "bends RuF₆ groups"}, {"frequency_cm-1": 292, "symmetry": "B1u (∥ c)", "relative_intensity": 1, "raman_active": false, "kinetic_energy": "F 78%, Ru 22%", "motion": "bends RuF₆ groups"}, {"frequency_cm-1": 461, "symmetry": "B2u (∥ b)", "relative_intensity": 53, "raman_active": false, "kinetic_energy": "F 77%, Xe 23%", "motion": "stretches Xe–F antisymmetrically"}, {"frequency_cm-1": 478, "symmetry": "B1u (∥ c)", "relative_intensity": 59, "raman_active": false, "kinetic_energy": "F 76%, Xe 24%", "motion": "stretches Xe–F antisymmetrically"}, {"frequency_cm-1": 487, "symmetry": "B3u (∥ a)", "relative_intensity": 14, "raman_active": false, "kinetic_energy": "F 77%, Xe 22%", "motion": "stretches Xe–F antisymmetrically"}, {"frequency_cm-1": 493, "symmetry": "B3g", "relative_intensity": null, "raman_active": true, "kinetic_energy": "F 100%", "motion": "stretches Xe–F symmetrically"}, {"frequency_cm-1": 495, "symmetry": "Ag", "relative_intensity": null, "raman_active": true, "kinetic_energy": "F 100%", "motion": "stretches Xe–F symmetrically"}, {"frequency_cm-1": 499, "symmetry": "B2u (∥ b)", "relative_intensity": 37, "raman_active": false, "kinetic_energy": "F 77%, Xe 23%", "motion": "stretches Xe–F antisymmetrically"}, {"frequency_cm-1": 502, "symmetry": "Ag", "relative_intensity": null, "raman_active": true, "kinetic_energy": "F 100%", "motion": "stretches Xe–F symmetrically"}, {"frequency_cm-1": 503, "symmetry": "B1g", "relative_intensity": null, "raman_active": true, "kinetic_energy": "F 100%", "motion": "stretches Xe–F symmetrically"}, {"frequency_cm-1": 508, "symmetry": "Ag", "relative_intensity": null, "raman_active": true, "kinetic_energy": "F 100%", "motion": "stretches Xe–F symmetrically"}, {"frequency_cm-1": 526, "symmetry": "B2u (∥ b)", "relative_intensity": 75, "raman_active": false, "kinetic_energy": "F 77%, Xe 22%", "motion": "stretches Xe–F antisymmetrically"}, {"frequency_cm-1": 569, "symmetry": "B2g", "relative_intensity": null, "raman_active": true, "kinetic_energy": "F 100%", "motion": "stretches Ru–F antisymmetrically"}, {"frequency_cm-1": 585, "symmetry": "B3g", "relative_intensity": null, "raman_active": true, "kinetic_energy": "F 100%", "motion": "stretches Ru–F antisymmetrically"}, {"frequency_cm-1": 586, "symmetry": "Ag", "relative_intensity": null, "raman_active": true, "kinetic_energy": "F 100%", "motion": "stretches Ru–F antisymmetrically"}, {"frequency_cm-1": 586, "symmetry": "B1g", "relative_intensity": null, "raman_active": true, "kinetic_energy": "F 100%", "motion": "stretches Ru–F antisymmetrically"}, {"frequency_cm-1": 616, "symmetry": "B3u (∥ a)", "relative_intensity": 95, "raman_active": false, "kinetic_energy": "F 70%, Ru 30%", "motion": "stretches Ru–F antisymmetrically"}, {"frequency_cm-1": 637, "symmetry": "B1u (∥ c)", "relative_intensity": 79, "raman_active": false, "kinetic_energy": "F 71%, Ru 29%", "motion": "stretches Ru–F antisymmetrically"}, {"frequency_cm-1": 652, "symmetry": "B2g", "relative_intensity": null, "raman_active": true, "kinetic_energy": "F 100%", "motion": "stretches Ru–F symmetrically"}, {"frequency_cm-1": 653, "symmetry": "Ag", "relative_intensity": null, "raman_active": true, "kinetic_energy": "F 100%", "motion": "stretches Ru–F symmetrically"}, {"frequency_cm-1": 655, "symmetry": "B3u (∥ a)", "relative_intensity": 32, "raman_active": false, "kinetic_energy": "F 70%, Ru 30%", "motion": "stretches Ru–F antisymmetrically"}, {"frequency_cm-1": 655, "symmetry": "B1u (∥ c)", "relative_intensity": 45, "raman_active": false, "kinetic_energy": "F 70%, Ru 30%", "motion": "stretches Ru–F antisymmetrically"}, {"frequency_cm-1": 656, "symmetry": "B2u (∥ b)", "relative_intensity": 100, "raman_active": false, "kinetic_energy": "F 70%, Ru 30%", "motion": "stretches Ru–F antisymmetrically"}, {"frequency_cm-1": 657, "symmetry": "Au", "relative_intensity": null, "raman_active": false, "kinetic_energy": "F 70%, Ru 30%", "motion": "stretches Ru–F antisymmetrically"}]}, "structure": {"cell": {"a": 12.15, "b": 13.731, "c": 13.65}, "sites": [["Ba", "4a", 0, 0, 0], ["Ru", "8d", 0.25, 0, 0.25], ["Xe", "4b", 0, 0, 0.5], ["Xe", "8c", 0, 0.25, 0.25], ["Xe", "8e", 0.25, 0.25, 0], ["F", "8h", 0, 0.3539, 0], ["F", "16m", 0, 0.1784, 0.121], ["F", "16n", 0.1232, 0, 0.1717], ["F", "16o", 0.1857, 0.1149, 0], ["F", "32p", 0.1862, 0.0961, 0.3279]], "relaxed_in": "r²SCAN", "starting_structure": "a calculated one from the Materials Project"}, "ground_state": {"method": "r²SCAN", "program": "dft", "energy_above_hull_meV_per_atom": 0, "magnetic_order": "ferromagnetic", "kind_of_order_is_decided_in_this_method": false}, "notes_on_the_results": {"notes": ["The second strongest line, at 616 cm⁻¹, is 95% as strong as the strongest, so a small error could make them change places.", "The Born charges, as means over directions and each element's atoms, are 3.41 for Ba, 4.25 for Ru, 1.99 for Xe and −0.99 for F. A line's dipole needn't follow from the mean Born charges, since their principal values run from 1.05 to 3.98 for Xe and from −2.28 to −0.45 for F.", "The lowest vibration at Γ, at 15 cm⁻¹, is too near zero to tell whether the crystal would distort.", "The remaining notes are on the crystal's structure and ground state.", "The magnetic order is undecided, since the lowest states are too close to rank with confidence.", "The gap depends on the order: in r²SCAN and on the same k-points, another state, with opposed spins and no net moment, has a gap that is 0.06 eV wider.", "Without a U, the gap in r²SCAN of a compound with moments on an open d shell can be several times too narrow."]}, "run_times": {"this_property": ["r²SCAN finite-difference Γ-point phonons with their ground state (30 atoms, 3×3×3 k-mesh, spin-polarised): 7.1 min on 16 vCPUs (AMD EPYC).", "r²SCAN single point with Berry-phase polarisation, 32 runs (30 atoms, 4×4×4 k-mesh, spin-polarised): 18 to 99 s each on 16 vCPUs, summing to 26 min.", "HSE06 single point (30 atoms, 2×2×2 k-mesh, spin-polarised): 33 s on 16 vCPUs (AMD EPYC).", "HSE06 DFPT permittivity and Born charges with their ground state (30 atoms, 2×2×2 k-mesh, further k-points of its own for the field's response, spin-polarised): 4.3 min on 32 vCPUs (AMD EPYC).", "Together these used 11 vCPU-hours."]}}